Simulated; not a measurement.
{"formula": "V2Te3", "space_group": "P-1", "property": "magnetic moments under pressure", "method": {"name": "r²SCAN, from cells of slightly less and more volume with the shape and atoms relaxed, at 0 K", "program": "dft", "known_error": "In our tests of r²SCAN on three strongly magnetic metals, the net moment's fall with pressure was within 12% of the measured one in two of them, but three times too small in YFe₂, and in 29 crystals whose d ln m/d ln V was 1 or more, another meta-GGA found no magnetic order in half, and typically differed by a factor of two in the rest."}, "notes": ["r²SCAN can give V, Cr or Mn moments that are too large, or that the real metal lacks, and may then make it far too soft. In one test, on ten metals in which a third or more of the atoms were of those elements and had at least 1 μB, three bulk moduli were 24 to 43% below the measured ones, and the rest within 18%.", "The values leave out spin–orbit coupling.", "The remaining notes are on the crystal's structure and ground state.", "r²SCAN can give a metal moments that are too large, or that the real one lacks, and can choose the wrong order.", "r²SCAN's large moments on V made several metals' volumes over 5% too large in our tests."], "values": {"log_moment_slope_with_log_volume": 0.42, "hydrostatic_bulk_modulus_GPa": 50.5}, "structure": {"cell": {"a": 7.361, "b": 7.869, "c": 9.293, "alpha": 90.24, "beta": 103.2, "gamma": 104.89}, "sites": [["V", "2i", 0.0194, 0.2463, 0.0295], ["V", "2i", 0.3066, 0.5475, 0.3226], ["V", "2i", 0.3227, 0.113, 0.316], ["V", "2i", 0.332, 0.3244, 0.8237], ["Te", "2i", 0.0283, 0.2529, 0.3201], ["Te", "2i", 0.063, 0.7718, 0.2826], ["Te", "2i", 0.2758, 0.5703, 0.0202], ["Te", "2i", 0.2823, 0.0642, 0.0199], ["Te", "2i", 0.3811, 0.5885, 0.6319], ["Te", "2i", 0.4208, 0.1129, 0.6296]], "relaxed_in": "r²SCAN", "starting_structure": "a guess, made by putting other elements into another crystal's structure, and relaxing or resizing it with learned potentials"}, "ground_state": {"method": "r²SCAN", "program": "dft", "energy_above_hull_meV_per_atom": 4, "magnetic_order": "ferromagnetic"}, "notes_on_the_results": {"notes": ["With 2% less and more volume (steps of 0.02 in ln V), and the shape and atoms relaxed, in the same magnetic order, the pressure changes by +1.06 and −0.96 GPa, which is a bulk modulus of 50.5 GPa. Each 1% of volume changes a by 0.39%, b by 0.30% and c by 0.34%, and the angles too.", "The integral of the spin density's size, which is 1.11 μB per atom, changes by −0.85% when squeezed and by +0.84% when stretched, so d ln m/d ln V is 0.42. The net moment changes by +0.001 and −0.003 μB per formula unit."]}, "run_times": {"this_property": ["r²SCAN relaxation in a fixed cell, 11 runs (20 atoms, 192 k-points, spin-polarised): from 3.5 min (3 steps) to 6.5 min (4 steps) on 16 vCPUs (Intel Xeon), summing to 57 min."]}}